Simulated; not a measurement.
{"formula": "La2Co5Zn12", "space_group": "R-3m", "property": "Bader charges", "method": {"name": "r²SCAN, with Bader's analysis of the density", "program": "our DFT code", "known_error": "In our tests on over 100 crystals, our DFT code's and VASP's mean charges of an element differed by 0.01 e in the median, and by about 0.3 e at most, in perchlorates, where our DFT code's match a calculation with all the electrons."}, "notes": ["Sites are numbered by element in the order of the structure's list, and are given only where an element's atoms differ by 0.05 e or more.", "A Bader charge is not an oxidation state: in a salt it's usually smaller, and in an alloy it also counts how the atoms share the space.", "Our own script averages the atoms' charges, and gives any maximum of the density on a bond between two like atoms of a non-metal or metalloid to those atoms.", "Electrons between the atoms, as in an electride, count as an atom's unless the density has a maximum there.", "The remaining notes are on the crystal's structure and ground state.", "r²SCAN puts the magnetic metals Cr, Fe and Co too low in energy beside many of their compounds, so one that has been made can seem unstable, most of all where that element is among its competing phases.", "r²SCAN can give a metal moments that are too large, or that the real one lacks, and can choose the wrong order."], "structure": {"cell": {"a": 8.848, "c": 12.865}, "sites": [["La", "6c", 0, 0, 0.3337], ["Co", "6c", 0, 0, 0.1003], ["Co", "9d", 0.5, 0, 0.5], ["Zn", "18f", 0.2825, 0, 0], ["Zn", "18h", 0.1621, 0.8379, 0.1814]], "relaxed_in": "r²SCAN", "starting_structure": "a calculated one from the Alexandria database"}, "values": {"mean_charges_e": {"La": 1.41, "Co": -0.17, "Zn": -0.16}, "charges_of_unlike_sites_e": {"Co1": -0.06, "Co2": -0.24}, "mean_basin_volumes_Å3": {"La": 21.5, "Co": 13.5, "Zn": 15.0}}, "ground_state": {"method": "r²SCAN", "program": "our DFT code", "energy_above_hull_meV_per_atom": 72, "magnetic_order": "ferromagnetic"}, "notes_on_the_results": {"notes": ["The remaining notes are on the crystal's structure and ground state.", "The search of magnetic orders also led to another form, with space group C2/m and 15.34 Å³ per atom, which is 3 meV per atom lower."]}, "run_times": {"this_property": ["Our DFT code, r²SCAN single point with Bader charges (19 atoms, 400 k-points, spin-polarised): 4.1 min on 16 vCPUs (AMD EPYC)."]}}